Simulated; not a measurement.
{"formula": "La2RuPt3Ge4", "space_group": "P-4m2", "property": "electric field gradients and quadrupole couplings", "method": {"name": "r²SCAN", "program": "dft", "known_error": "These runs use's own PAW data, which differ from the ground state's."}, "notes": ["The gradients are for atoms at rest. Vzz is the tensor's principal value of largest size. A coupling is the size of eQVzz/h, for the isotope's tabulated quadrupole moment Q (Stone, IAEA, INDC(NDS)-0833, 2021). A site's number counts its element's sites in the structure's order.", "Spin–orbit coupling is left out, which can move the gradients at and beside Pt. In our tests it moved some heavy elements' by next to nothing, and Bi's in Bi₂Se₃ by over half."], "caution": "Some of these results are doubtful; see the notes after them.", "values": {"sites": {"La": {"Vzz_1e21_V_per_m2": 3.92, "asymmetry": 0.32, "isotope": "139La", "quadrupole_coupling_size_MHz": 19.5, "highest_NQR_line_MHz": 4.14}, "Ru": {"Vzz_1e21_V_per_m2": -4.2, "asymmetry": 0.0, "isotope": "101Ru", "quadrupole_coupling_size_MHz": 46.7, "highest_NQR_line_MHz": 14.0}, "Pt1": {"Vzz_1e21_V_per_m2": 3.49, "asymmetry": 0.0, "Vzz_axis": "along c"}, "Pt2": {"Vzz_1e21_V_per_m2": 1.15, "asymmetry": 0.11, "Vzz_axis": "at right angles to c"}, "Ge1": {"Vzz_1e21_V_per_m2": -8.4, "asymmetry": 0.0, "isotope": "73Ge", "quadrupole_coupling_size_MHz": 39.8, "highest_NQR_line_MHz": 6.63}, "Ge2": {"Vzz_1e21_V_per_m2": -8.23, "asymmetry": 0.0, "isotope": "73Ge", "quadrupole_coupling_size_MHz": 39.0, "highest_NQR_line_MHz": 6.5}, "Ge3": {"Vzz_1e21_V_per_m2": 3.61, "asymmetry": 0.07, "isotope": "73Ge", "quadrupole_coupling_size_MHz": 17.1, "highest_NQR_line_MHz": 2.85}}}, "structure": {"cell": {"a": 4.31, "c": 10.292}, "sites": [["La", "2g", 0, 0.5, 0.2551], ["Ru", "1a", 0, 0, 0], ["Pt", "1b", 0.5, 0.5, 0], ["Pt", "2g", 0, 0.5, 0.6276], ["Ge", "1c", 0.5, 0.5, 0.5], ["Ge", "1d", 0, 0, 0.5], ["Ge", "2g", 0, 0.5, 0.8726]], "relaxed_in": "r²SCAN", "starting_structure": "a calculated one from the Alexandria database"}, "ground_state": {"method": "r²SCAN", "program": "dft", "energy_above_hull_meV_per_atom": 0, "magnetic_order": "none"}, "notes_on_the_results": {"notes": ["By Löwdin's projections in the DFT code, Pt1's d orbitals hold 8.93 electrons, and dxy + dx²−y² − (dxz + dyz)/2 − dz² is −0.11, with z along the axis of Vzz; Pt2's d orbitals hold 8.93 electrons, and dxy + dx²−y² − (dxz + dyz)/2 − dz² is +0.03, with z along the axis of Vzz. These counts move charge from anions to cations, so they compare only between sites with like neighbours, and to about 0.03 electron. A positive imbalance makes Vzz more positive, but uneven p orbitals, which aren't counted, often outweigh it.", "The gradient at Pt1 and Pt2 is what is left of large parts that cancel.", "At La, Ru, Ge1, Ge2 and Ge3, a coarser mesh of k-points may change the gradient by up to a quarter, or by 0.04 × 10²¹ V/m² where it is small.", "We haven't compared a gradient at Pt1 and Pt2 with measurement, so the known error doesn't cover it."]}, "run_times": {"this_property": ["r²SCAN single point with electric field gradients (10 atoms, 2,048 k-points): 80 s on 4 vCPUs (Intel Xeon).", "r²SCAN single point with electric field gradients on a coarser k-mesh as a check (10 atoms, 968 k-points): 1.7 min on 4 vCPUs (Intel Xeon).", "r²SCAN single point (10 atoms, 486 k-points): 52 s on 4 vCPUs (AMD EPYC).", "Together these used 16 vCPU-minutes."]}}